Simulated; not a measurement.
{"formula": "PbMnOsO6", "space_group": "P-31c", "property": "relaxed structure and formation energy", "method": {"name": "r²SCAN+U (U = 1.7 eV on Mn)", "program": "dft", "known_error": "On oxides and halides with a U in our tests, it missed measured formation enthalpies by 0.03 eV per atom and volumes by 1% on average. Its competing phases and elements may have used any of our builds. Put on one zero, their energies agreed within 0.13 meV per atom in nine of ten, but about one magnetic run in fifty ended in another state."}, "notes": ["A learned potential took the relaxation's first steps, and DFT finished it. No distortion of lower symmetry was looked for, except any that an order of spins or orbitals brings, so the crystal may be unstable against one.", "The values with spin–orbit coupling rest on a further run, with no atom moved and the spins started along c. All the others leave it out. In our tests on four compounds of Pb, formation energies lay 0.12 eV per atom below measured enthalpies on average without the coupling, and 0.03 below with it.", "The hull is built from a list of measured and predicted phases of these elements, in the same method. Most of those were relaxed by a learned potential and then loosely by DFT, which in a few left the potential's cell as it was.", "The energies of the metals with a U, and of O₂, F₂ and Cl₂, each have a shift that is fitted to measured formation enthalpies.", "The formation energy is relative to fcc Pb, Mn's fitted energy, hcp Os and O₂'s fitted energy.", "Our list of phases has no other structure of this formula, so none was compared.", "The magnetic orders were compared without spin–orbit coupling, which is strong on Os, and can change which is lowest.", "r²SCAN+U can choose the wrong magnetic order, or give one to a crystal that really has none."], "caution": "Some of these results are doubtful; see the notes after them.", "structure": {"cell": {"a": 5.098, "c": 10.502}, "sites": [["Pb", "2b", 0, 0, 0], ["Mn", "2c", "1/3", "2/3", 0.25], ["Os", "2d", "2/3", "1/3", 0.25], ["O", "12i", -0.0028, 0.3791, 0.6499]], "relaxed_in": "r²SCAN+U (U = 1.7 eV on Mn)", "before_relaxation": {"source": "a calculated one from the Alexandria database", "space_group": "P-31c", "cell": {"a": 5.209, "c": 10.502}, "sites": [["Pb", "2b", 0, 0, 0], ["Mn", "2c", "1/3", "2/3", 0.25], ["Os", "2d", "2/3", "1/3", 0.25], ["O", "12i", 0.0067, 0.3822, 0.6476]]}}, "values": {"formation_energy_eV_per_atom": -1.464, "energy_above_hull_meV_per_atom": 17, "band_gap_eV": 0.0, "states_at_fermi_level_per_eV_per_atom": 0.23, "unenhanced_sommerfeld_coefficient_mJ_per_K2_per_mol_of_atoms": 0.55, "density_g_per_cm3": 7.71, "volume_Å3_per_atom": 13.13, "magnetic_order": "antiferromagnetic", "kind_of_order_is_decided_in_this_method": false, "net_moment_μB_per_formula_unit": 0.0, "formation_energy_with_spin_orbit_eV_per_atom": -1.431, "band_gap_with_spin_orbit_eV": 0.0, "states_at_fermi_level_with_spin_orbit_per_eV_per_atom": 0.22, "dimensions_of_bonding": 3, "is_polar": false, "nearest_neighbours_Å": {"Mn–O": 1.9, "Os–O": 1.92, "Pb–O": 2.5}, "neighbours": {"Pb": "6 O at 2.50 Å [PbO₆ octahedron, angles 84 to 96°]", "Mn": "6 O at 1.90 Å [MnO₆ octahedron, angles 80 to 97°]", "Os": "6 O at 1.92 Å [OsO₆ octahedron, angles 79 to 97°]", "O": "1 Mn at 1.90 Å, 1 Os at 1.92 Å (Mn–O–Os 101°) and 1 Pb at 2.50 Å"}, "shortest_distances_of_other_pairs_Å": {"Mn–Os": 2.94, "Pb–Mn": 3.94, "Pb–Os": 3.94}, "lowest_mixture_of_other_formulas": [{"formula": "PbOsO4", "space_group": "P2_1/c", "share_of_atoms": 0.583, "formation_energy_eV_per_atom": -1.296, "structure_is_by_analogy": true}, {"formula": "PbMn8O16", "space_group": "P1", "share_of_atoms": 0.347, "formation_energy_eV_per_atom": -1.86, "structure_is_from": "the Materials Project"}, {"formula": "OsO4", "space_group": "C2/c", "share_of_atoms": 0.069, "formation_energy_eV_per_atom": -1.141, "structure_is_from": "the Materials Project"}], "energy_above_that_mixture_meV_per_atom": 17}, "notes_on_the_results": {"notes": ["The states at the Fermi level are averaged over about 0.1 eV. Its bands overlap so little that this average may be what gives it most of them, so they and the Sommerfeld coefficient are only rough.", "Through its 6 O, Pb shares corners with 6 Mn and 6 Os. Through its 6 O, Mn shares edges with 3 Os, and corners with 6 Pb. Through its 6 O, Os shares edges with 3 Mn, and corners with 6 Pb.", "The magnetic order is undecided, since the lowest states are too close to rank with confidence.", "In its magnetic order, a distortion strains the crystal by up to 0.8% and shifts atoms by up to 0.03 Å, which is averaged out in the structure that is given. Before that averaging, Os has 6 O (2 at 1.90, 2 at 1.91 and 2 at 1.94 Å).", "Occupations of the d shells' natural orbitals, out of 1 for each spin, with U = 1.7 eV on Mn: Mn, majority 0.99 × 3, 0.51, 0.47 and minority 0.32 × 2, 0.14 × 2, 0.12.", "The electrons with a U may settle in several states, and this is the lowest that a search found in this cell.", "It has no gap, as the valence and conduction bands overlap, by at least 0.12 eV.", "With spin–orbit coupling it has no gap, as the valence and conduction bands touch. Without it there is none, as they overlap by at least 0.12 eV.", "The crystal comes out as a metal with its U, which suits insulators: a U favours moments, and an order of charges or orbitals that would open a gap can be missed."]}, "run_times": {"relaxation_and_ground_state": ["The learned potential PET-OMat, first guess at the structure, which DFT may not use (18 atoms): 12 s on 4 vCPUs (AMD EPYC).", "r²SCAN+U single point, 19 runs: from 18 s (18 atoms, 150 k-points, light settings) to 86 s (18 atoms, 42 k-points, spin-polarised) on 4 vCPUs (Intel Xeon), summing to 13 min.", "r²SCAN+U single point, 20 runs (spin-polarised): from 9 s (18 atoms, 150 k-points, light settings) to 2.6 min (36 atoms, 250 k-points) on 16 vCPUs, summing to 15 min.", "r²SCAN+U search for the lowest filling of the orbitals, 3 runs (spin-polarised, light settings): from 35 s to 39 s (both of those: 18 atoms, 12 k-points) on 4 vCPUs (Intel Xeon), summing to 1.9 min.", "r²SCAN+U relaxation, 6 runs (spin-polarised): from 24 s (18 atoms, 196 k-points, 6 steps) to 3.2 min (36 atoms, 90 k-points, 9 steps) on 16 vCPUs (Intel Xeon), summing to 9.2 min.", "r²SCAN+U single point with band energies, 3 runs (36 atoms, 250 k-points, spin-polarised): from 1.7 min (bands at 10 k-points) to 4.1 min (bands at 168 k-points) on 16 vCPUs (Intel Xeon), summing to 7.9 min.", "r²SCAN+U single point with density of states (36 atoms, 54 k-points, 432-point k-mesh for the density of states, spin-polarised): 1.9 min on 16 vCPUs (Intel Xeon).", "r²SCAN+U+SOC single point with density of states (36 atoms, 54 k-points, 432-point k-mesh for the density of states): 42 min on 16 vCPUs (Intel Xeon).", "r²SCAN+U+SOC single point with band energies (36 atoms, 54 k-points, bands at 13 k-points): 3.1 min on 16 vCPUs (Intel Xeon).", "Together these used 22 vCPU-hours."]}}